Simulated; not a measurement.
{"series": "Exchange of Me in SiMeZ3 with NH3, in the gas", "what_changes": "the ligand Z, which stays", "about": "These values are gathered from the members' own records, and the series may have further members that aren't given here. A pair of members is compared in the methods that have both. The methods disagree on it if two put it in opposite orders, each by more than any stated margin, and it's otherwise too close to tell if one is within that margin. Signs are counted likewise. A percentage is null where the mean size is within the margin. Agreement between methods doesn't show that they're right.", "quantities": [{"quantity": "the reaction's enthalpy at 298 K, in kJ/mol", "methods_and_checks": ["Single points, in Gaussian bases, on PBE0-D3(BJ) structures, with shared vibrational and spin–orbit terms. CCSD(T) is in a triple-zeta basis, with MP2's correction to quadruple zeta. A member may never have been made. The check that follows covers only the members that are marked as within it. On 30 measured exchange enthalpies (nearly all the mean, per ligand, of replacing all of a centre's halides, methyls or hydrides with HF or water), ωB97M-V is off by a mean of 5 kJ/mol (11%), and passes the marks that were set beforehand."], "members": [{"member": "SiH3Me (Z = H)", "note": "It's within the check.", "ωB97M-V": -46.8, "PBE0-D3(BJ)": -42.6, "r²SCAN-D4": -46.8, "ωB97M(2)": -47.4, "CCSD(T)": -48.1}, {"member": "SiMe4 (Z = Me)", "note": "It's within the check.", "ωB97M-V": -56.4, "PBE0-D3(BJ)": -52.1, "r²SCAN-D4": -57.2, "ωB97M(2)": -57.0, "CCSD(T)": -57.4}, {"member": "SiMeCl3 (Z = Cl)", "note": "It's within the check.", "ωB97M-V": -54.1, "PBE0-D3(BJ)": -50.1, "r²SCAN-D4": -55.4, "ωB97M(2)": -54.4, "CCSD(T)": -55.3}, {"member": "SiMe(NMe2)3 (Z = NMe2, dimethylamido)", "note": "It's within the check.", "ωB97M-V": -66.6, "PBE0-D3(BJ)": -63.4, "r²SCAN-D4": -68.7, "ωB97M(2)": -67.3, "CCSD(T)": -67.7}, {"member": "SiMe(OMe)3 (Z = OMe, methoxo)", "note": "It's within the check.", "ωB97M-V": -64.8, "PBE0-D3(BJ)": -61.2, "r²SCAN-D4": -66.1, "ωB97M(2)": -65.3, "CCSD(T)": -66.6}], "agreement": {"margin": 4.0, "all methods": {"on_each_member's_sign": {"agree": 5, "disagree": 0}, "on_each_pair's_order": {"agree": 8, "disagree": 0, "too_close_to_tell": 2}}, "PBE0-D3(BJ) against ωB97M-V": {"on_each_member's_sign": {"agree": 5, "disagree": 0}, "on_each_pair's_order": {"agree": 8, "disagree": 0, "too_close_to_tell": 2}, "mean_difference": 3.86, "mean_absolute_difference_as_percent_of_the_mean_size": 6.7, "mean_absolute_difference_in_changes_between_members_as_percent_of_their_mean_size": 5.6}, "r²SCAN-D4 against ωB97M-V": {"on_each_member's_sign": {"agree": 5, "disagree": 0}, "on_each_pair's_order": {"agree": 8, "disagree": 0, "too_close_to_tell": 2}, "mean_difference": -1.1, "mean_absolute_difference_as_percent_of_the_mean_size": 1.9, "mean_absolute_difference_in_changes_between_members_as_percent_of_their_mean_size": 9.3}, "ωB97M(2) against ωB97M-V": {"on_each_member's_sign": {"agree": 5, "disagree": 0}, "on_each_pair's_order": {"agree": 8, "disagree": 0, "too_close_to_tell": 2}, "mean_difference": -0.54, "mean_absolute_difference_as_percent_of_the_mean_size": 0.9, "mean_absolute_difference_in_changes_between_members_as_percent_of_their_mean_size": 1.8}, "CCSD(T) against ωB97M-V": {"on_each_member's_sign": {"agree": 5, "disagree": 0}, "on_each_pair's_order": {"agree": 8, "disagree": 0, "too_close_to_tell": 2}, "mean_difference": -1.28, "mean_absolute_difference_as_percent_of_the_mean_size": 2.2, "mean_absolute_difference_in_changes_between_members_as_percent_of_their_mean_size": 3.6}}}, {"quantity": "the saddle point's enthalpy over the separate reactants at 298 K, in kJ/mol", "methods_and_checks": ["Single points, in Gaussian bases, on PBE0-D3(BJ) structures, with shared vibrational and spin–orbit terms. CCSD(T) is in a triple-zeta basis, with MP2's correction to quadruple zeta. A member may never have been made. The check that follows covers only the members that are marked as within it. A check on 9 measured activation energies (of β-hydride elimination from alkyls of B, Al and Ga, and of the decay of SiH4, Si2H6 and GeH4) missed its marks, as only 5 gave a saddle in PBE0. With ωB97M-V added for such saddles, 9 of the same cases give one, and ωB97M-V is off by a mean of 10 kJ/mol (6.3%), and most on Si2H6, whose saddle lies under its products. Its changes between like molecules are 83% off, and too few are clear for a verdict. Any complex of the two reactants isn't calculated here. Where a Lewis acid meets a base such as NH3 or H2O, the barrier from their complex can be higher by 100 kJ/mol or more."], "members": [{"member": "SiH3Me (Z = H)", "ωB97M-V": 205.8, "PBE0-D3(BJ)": 192.3, "r²SCAN-D4": 191.7, "ωB97M(2)": 212.5, "CCSD(T)": 212.7}, {"member": "SiMe4 (Z = Me)", "ωB97M-V": 217.8, "PBE0-D3(BJ)": 208.6, "r²SCAN-D4": 207.3, "ωB97M(2)": 224.0, "CCSD(T)": 223.2}, {"member": "SiMeCl3 (Z = Cl)", "ωB97M-V": 205.6, "PBE0-D3(BJ)": 190.9, "r²SCAN-D4": 190.0, "ωB97M(2)": 212.7, "CCSD(T)": 213.3}, {"member": "SiMe(NMe2)3 (Z = NMe2, dimethylamido)", "ωB97M-V": 227.0, "PBE0-D3(BJ)": 219.4, "r²SCAN-D4": 216.2, "ωB97M(2)": 232.3, "CCSD(T)": 231.8}, {"member": "SiMe(OMe)3 (Z = OMe, methoxo)", "ωB97M-V": 204.7, "PBE0-D3(BJ)": 194.7, "r²SCAN-D4": 191.1, "ωB97M(2)": 211.7, "CCSD(T)": 210.9}], "agreement": {"margin": 4.0, "all methods": {"on_each_member's_sign": {"agree": 5, "disagree": 0}, "on_each_pair's_order": {"agree": 7, "disagree": 0, "too_close_to_tell": 3}}, "PBE0-D3(BJ) against ωB97M-V": {"on_each_member's_sign": {"agree": 5, "disagree": 0}, "on_each_pair's_order": {"agree": 7, "disagree": 0, "too_close_to_tell": 3}, "mean_difference": -11.0, "mean_absolute_difference_as_percent_of_the_mean_size": 5.2, "mean_absolute_difference_in_changes_between_members_as_percent_of_their_mean_size": 32.6}, "r²SCAN-D4 against ωB97M-V": {"on_each_member's_sign": {"agree": 5, "disagree": 0}, "on_each_pair's_order": {"agree": 7, "disagree": 0, "too_close_to_tell": 3}, "mean_difference": -12.9, "mean_absolute_difference_as_percent_of_the_mean_size": 6.1, "mean_absolute_difference_in_changes_between_members_as_percent_of_their_mean_size": 23.8}, "ωB97M(2) against ωB97M-V": {"on_each_member's_sign": {"agree": 5, "disagree": 0}, "on_each_pair's_order": {"agree": 7, "disagree": 0, "too_close_to_tell": 3}, "mean_difference": 6.46, "mean_absolute_difference_as_percent_of_the_mean_size": 3.0, "mean_absolute_difference_in_changes_between_members_as_percent_of_their_mean_size": 7.7}, "CCSD(T) against ωB97M-V": {"on_each_member's_sign": {"agree": 5, "disagree": 0}, "on_each_pair's_order": {"agree": 7, "disagree": 0, "too_close_to_tell": 3}, "mean_difference": 6.2, "mean_absolute_difference_as_percent_of_the_mean_size": 2.9, "mean_absolute_difference_in_changes_between_members_as_percent_of_their_mean_size": 12.9}}}]}